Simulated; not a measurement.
{"formula": "Re3B", "space_group": "Cmcm", "property": "a first look at the mean thermal expansion and, from orthorhombic up, each axis's", "method": {"name": "quasi-harmonic phonons in a learned potential, starting from the crystal as relaxed in r²SCAN", "program": "the learned potential PET-MAD", "settings": {"potential": "PET-MAD"}, "run_in": "PET-MAD", "by_quantity": ["bulk modulus: PET-MAD, Reuss's bound at 300 K, on a structure that the potential relaxed and DFT didn't", "Grüneisen parameter: PET-MAD, quasi-harmonic to first order, on a structure that the potential relaxed and DFT didn't, at 300 K", "heat capacity: PET-MAD, quasi-harmonic to first order, at constant pressure, on a structure that the potential relaxed and DFT didn't, at 300 K", "linear thermal expansion: PET-MAD, quasi-harmonic to first order, on a structure that the potential relaxed and DFT didn't, at 300 K; a mean over directions", "mean linear thermal expansion: PET-MAD, quasi-harmonic to first order, on a structure that the potential relaxed and DFT didn't; a mean over directions"], "in_general": "The potential, not DFT, relaxes the crystal, whose phonons are calculated with it pulled and pushed. Grüneisen's relation gives the expansion, at the volume of 0 K. A potential's phonons can change erratically with strain. Which axis expands most is often wrong. The potential gives the forces and stresses. Our own scripts relax the crystal and take its compliance and force constants by finite differences, phonopy interpolates those, and the scripts sum over the modes.", "caveats": ["This first-order formula was chosen here over the full quasi-harmonic one because it matched measured expansions better, and this crystal may have been among those compared.", "This is the usual orthorhombic Re₃B. A monoclinic form has been made under high pressure, of which we have no coordinates."]}, "caution": "Some of these results are doubtful; see the notes after them.", "values": {"mean_linear_thermal_expansion_at_300_K_by_a_learned_potential_in_10⁻⁶/K": 5.1, "mean_linear_thermal_expansion_from_300_to_1000_K_by_a_learned_potential_in_10⁻⁶/K": 5.6, "mean_Grüneisen_parameter_at_300_K_by_a_learned_potential": 1.42, "thermal_pressure_coefficient_at_300_K_by_a_learned_potential_in_MPa/K": 4.14, "Reuss_bulk_modulus_at_300_K_by_a_learned_potential_in_GPa": "271.6 (and 271.3 at 0 K without vibrations)", "heat_capacity_at_constant_pressure_at_300_K_by_a_learned_potential_in_J/(K·mol_of_atoms)": 22.0, "thermal_expansion_along_a_at_300_K_by_a_learned_potential_in_10⁻⁶/K": 3.2, "thermal_expansion_along_b_at_300_K_by_a_learned_potential_in_10⁻⁶/K": -1.5, "thermal_expansion_along_c_at_300_K_by_a_learned_potential_in_10⁻⁶/K": 13.6}, "structure": {"cell": {"a": 2.897, "b": 9.341, "c": 7.279}, "sites": [["Re", "4c", 0, 0.0754, 0.25], ["Re", "8f", 0, 0.3665, 0.0646], ["B", "4c", 0, 0.7542, 0.25]], "relaxed_in": "r²SCAN", "starting_structure": "a measured one from the Crystallography Open Database"}, "notes_on_the_results": {"notes": ["Thermal expansion, quasi-harmonic to first order, in the learned potential PET-MAD, which learned r²SCAN. The potential itself relaxed the crystal, to 12.41 Å³ per atom, and every value here is for that structure, which DFT didn't relax. The phonons are on a dense mesh, with the crystal pulled and pushed a little. The axes are those of its cell in Cmcm, with a = 2.90, b = 9.39 and c = 7.29 Å. The values along them are very unsure: the length of our pulls alone can part two equivalent directions by 10 × 10⁻⁶/K, as it did when hcp Zr was treated as orthorhombic. It leaves out electrons, spins, defects, melting and other changes of phase, and any anharmonicity beyond the modes' shift with strain.", "At 300 K the mean linear coefficient is 5.1 × 10⁻⁶/K: 3.2 along a, −1.5 along b and 13.6 along c. The mean coefficient is 3.1 at 100 K, 4.5 at 200 K, 5.4 at 400 K, 5.5 at 500 K, 5.7 at 700 K and 5.8 at 1000 K, and averages 5.6 from 300 to 1000 K. The modes and the stiffness are kept as at 0 K, so a real crystal's coefficient usually rises further when hot.", "At 300 K the coefficient is the mean Grüneisen parameter, 1.42, times the heat capacity, 2.92 J/(K cm³), over three times the bulk modulus, 271.6 GPa by Reuss's bound, all at the volume that zero-point motion gives at 0 K. The first two multiply to the thermal pressure coefficient, by which the pressure rises at fixed volume: 4.14 MPa/K.", "The lowest third of the modes, at 103 cm⁻¹ on average and with 98% of their kinetic energy on Re, have a Grüneisen parameter of 1.07, and add 1.4 × 10⁻⁶/K to the mean coefficient. For the middle third (149 cm⁻¹, 99% on Re) those are 1.58 and 2.1, and for the highest (431 cm⁻¹, 73% on B) 1.67 and 1.6.", "If the cell were held, the thermal pressure would grow by 3.36 along a, 2.32 along b and 6.27 along c, in MPa/K. The compliances that turn that into strain, at the volume of 0 K, are S₁₁ = 2.89, S₂₂ = 3.03, S₃₃ = 2.78, S₁₂ = −1.12, S₁₃ = −0.62 and S₂₃ = −0.76 per TPa.", "Zero-point motion changes the static crystal's volume by +0.31%, and warming to 300 K by a further +0.30%. That takes the bulk modulus from the static crystal's 271.3 GPa to 271.6. The heat capacity at 300 K is 21.9 J/(K·mol of atoms) at constant volume, and 22.0 at constant pressure."], "on_the_method": {"caveats": ["The phonons are on a dense mesh, with the crystal pulled and pushed a little. The axes are those of its cell in Cmcm, with a = 2.90, b = 9.39 and c = 7.29 Å. The values along them are very unsure: the length of our pulls alone can part two equivalent directions by 10 × 10⁻⁶/K, as it did when hcp Zr was treated as orthorhombic. It leaves out electrons, spins, defects, melting and other changes of phase, and any anharmonicity beyond the modes' shift with strain."]}}, "run_times": {"this_calculation": ["The learned potential PET-MAD, relaxation (8 atoms): 11 s on 4 vCPUs (AMD EPYC).", "The learned potential PET-MAD, relaxation, and quasi-harmonic phonons in supercells (8-atom unit cell): 2.8 min on 4 vCPUs (AMD EPYC).", "Together these used 12 vCPU-minutes."]}}